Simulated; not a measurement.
{"series": "Films of Ta-terminated rock-salt TaN(111) between two crystals of Mo(110)", "what_changes": "the film's thickness", "about": "These values are gathered from the members' own records, and the series may have further members that aren't given here. A pair of members is compared in the methods that have both. The methods disagree on it if two put it in opposite orders, each by more than any stated margin, and it's otherwise too close to tell if one is within that margin. Signs are counted likewise. A percentage is null where the mean size is within the margin. Agreement between methods doesn't show that they're right.", "quantities": [{"quantity": "the specific resistance at 300 K, in fΩ m²", "methods_and_checks": ["Landauer transmission at zero bias between perfect leads, by plane-wave DFT, with every method on one structure. The value is 1/G − (1/G₁ + 1/G₂)/2, where G₁ and G₂ are the ballistic conductances of the two leads alone. This method missed its lab check. On sharp joins of 27 pairs of elemental metals, the main method differed from the resistances measured in cold, mostly sputtered multilayers by a factor of 1.8 on average, with 16 too high, and several off by over threefold. A magnet counted by a quarter of the sum of its two spins' resistances. Without the 4 pairs that mix most in those samples the mean factor was 1.6. Where two pairs' measurements differ by over 75%, it ordered them rightly 83% of the time. Through a layer of h-BN it was many orders of magnitude under the one measurement, whose transferred sheet may not have been in clean contact. We found no usable measurement for a conducting liner, a residue or a compound's join."], "members": [{"member": "3 atomic planes of Ta-terminated rock-salt TaN(111)", "note": "6:5:6 cells of Mo:TaN:Mo, with their closest rows of metal atoms 19° apart and strains of up to 0.9%. Other forms, in r²SCAN: 1.58 (0.01 J/m² higher). These values are for the TaN's ideal Ta face. The lowest form that we found with N moved out from beneath such a face (1 N at the lower face, where each plane has 5 sites) is 0.16 J/m² lower in r²SCAN (3% of that interface's work). Its resistance in fΩ m² is 1.63 in r²SCAN, 1.54 in PBEsol and 1.74 in LAK.", "r²SCAN": 1.65, "PBEsol": 1.57, "LAK": 1.73}, {"member": "7 atomic planes of Ta-terminated rock-salt TaN(111)", "note": "6:5:6 cells of Mo:TaN:Mo, with their closest rows of metal atoms 19° apart and strains of up to 0.9%. Other forms, in r²SCAN: 2.15 (0.04 J/m² higher). These values are for the TaN's ideal Ta face. The lowest form that we found with N moved out from beneath such a face (2 N at the lower face and 2 N at the upper face, where each plane has 5 sites) is 1.25 J/m² lower in r²SCAN (12% of the two interfaces' summed works). Its resistance in fΩ m² is 3.87 in r²SCAN, 3.63 in PBEsol and 3.99 in LAK.", "r²SCAN": 2.04, "PBEsol": 1.94, "LAK": 2.13}, {"member": "11 atomic planes of Ta-terminated rock-salt TaN(111)", "note": "6:5:6 cells of Mo:TaN:Mo, with their closest rows of metal atoms 19° apart and strains of up to 0.9%. These values are for the TaN's ideal Ta face. The lowest form that we found with N moved out from beneath such a face (2 N at the lower face and 2 N at the upper face, where each plane has 5 sites) is 1.01 J/m² lower in r²SCAN (10% of the two interfaces' summed works). Its resistance in fΩ m² is 4.26 in r²SCAN, 3.87 in PBEsol and 4.45 in LAK.", "r²SCAN": 2.69, "PBEsol": 2.55, "LAK": 2.82}, {"member": "15 atomic planes of Ta-terminated rock-salt TaN(111)", "note": "6:5:6 cells of Mo:TaN:Mo, with their closest rows of metal atoms 19° apart and strains of up to 0.9%. The TaN is buckled or distorted, with its atoms 0.3 Å from its crystal's sites on average, and up to 0.6 Å. These values are for the TaN's ideal Ta face. The lowest form that we found with N moved out from beneath such a face (2 N at the lower face and 2 N at the upper face, where each plane has 5 sites) is 1.08 J/m² lower in r²SCAN (10% of the two interfaces' summed works). Its resistance in fΩ m² is 4.3 in r²SCAN, 3.93 in PBEsol and 4.5 in LAK.", "r²SCAN": 2.98, "PBEsol": 2.72, "LAK": 3.14}], "agreement": {"margin": 0.02, "all methods": {"on_each_member's_sign": {"agree": 4, "disagree": 0}, "on_each_pair's_order": {"agree": 6, "disagree": 0}}, "PBEsol against r²SCAN": {"on_each_member's_sign": {"agree": 4, "disagree": 0}, "on_each_pair's_order": {"agree": 6, "disagree": 0}, "mean_difference": -0.145, "mean_absolute_difference_as_percent_of_the_mean_size": 6.2, "mean_absolute_difference_in_changes_between_members_as_percent_of_their_mean_size": 12.5}, "LAK against r²SCAN": {"on_each_member's_sign": {"agree": 4, "disagree": 0}, "on_each_pair's_order": {"agree": 6, "disagree": 0}, "mean_difference": 0.115, "mean_absolute_difference_as_percent_of_the_mean_size": 4.9, "mean_absolute_difference_in_changes_between_members_as_percent_of_their_mean_size": 6.0}}}, {"quantity": "the work of adhesion (the least, where several interfaces were parted), in J/m²", "methods_and_checks": ["Plane-wave DFT, at 0 K, with the other methods as single points. Works of adhesion missed our lab check, on 12 similar pairs, nearly all with Cu. Clean cells at 0 K differed from the measurements, most of which were made hot, by 99% of their size on average (10 too high)."], "members": [{"member": "3 atomic planes of Ta-terminated rock-salt TaN(111)", "note": "6:5:6 cells of Mo:TaN:Mo, with their closest rows of metal atoms 19° apart and strains of up to 0.9%. These values are for the TaN's ideal Ta face. The lowest form that we found with N moved out from beneath such a face (1 N at the lower face, where each plane has 5 sites) is 0.16 J/m² lower in r²SCAN (3% of that interface's work). Parting that form where it has such N takes 4.74 J/m² in r²SCAN, counted to bare TaN that keeps the moved N, and not to the ideal bare face, which mostly lies higher.", "r²SCAN": 5.18, "PBEsol": 5.36, "RPBE": 4.54}, {"member": "7 atomic planes of Ta-terminated rock-salt TaN(111)", "note": "6:5:6 cells of Mo:TaN:Mo, with their closest rows of metal atoms 19° apart and strains of up to 0.9%. These values are for the TaN's ideal Ta face. The lowest form that we found with N moved out from beneath such a face (2 N at the lower face and 2 N at the upper face, where each plane has 5 sites) is 1.25 J/m² lower in r²SCAN (12% of the two interfaces' summed works). Parting that form where it has such N takes 3.90 J/m² in r²SCAN, counted to bare TaN that keeps the moved N, and not to the ideal bare face, which mostly lies higher.", "r²SCAN": 5.21, "PBEsol": 5.42, "RPBE": 4.58}, {"member": "11 atomic planes of Ta-terminated rock-salt TaN(111)", "note": "6:5:6 cells of Mo:TaN:Mo, with their closest rows of metal atoms 19° apart and strains of up to 0.9%. These values are for the TaN's ideal Ta face. The lowest form that we found with N moved out from beneath such a face (2 N at the lower face and 2 N at the upper face, where each plane has 5 sites) is 1.01 J/m² lower in r²SCAN (10% of the two interfaces' summed works). Parting that form where it has such N takes 3.88 J/m² in r²SCAN, counted to bare TaN that keeps the moved N, and not to the ideal bare face, which mostly lies higher.", "r²SCAN": 5.22, "PBEsol": 5.42, "RPBE": 4.58}, {"member": "15 atomic planes of Ta-terminated rock-salt TaN(111)", "note": "6:5:6 cells of Mo:TaN:Mo, with their closest rows of metal atoms 19° apart and strains of up to 0.9%. The TaN is buckled or distorted, with its atoms 0.3 Å from its crystal's sites on average, and up to 0.6 Å. These values are for the TaN's ideal Ta face. The lowest form that we found with N moved out from beneath such a face (2 N at the lower face and 2 N at the upper face, where each plane has 5 sites) is 1.08 J/m² lower in r²SCAN (10% of the two interfaces' summed works). Parting that form where it has such N takes 3.89 J/m² in r²SCAN, counted to bare TaN that keeps the moved N, and not to the ideal bare face, which mostly lies higher.", "r²SCAN": 5.23, "PBEsol": 5.43, "RPBE": 4.58}], "agreement": {"margin": 0.05, "all methods": {"on_each_member's_sign": {"agree": 4, "disagree": 0}, "on_each_pair's_order": {"agree": 0, "disagree": 0, "too_close_to_tell": 6}}, "PBEsol against r²SCAN": {"on_each_member's_sign": {"agree": 4, "disagree": 0}, "on_each_pair's_order": {"agree": 0, "disagree": 0, "too_close_to_tell": 6}, "mean_difference": 0.198, "mean_absolute_difference_as_percent_of_the_mean_size": 3.8, "mean_absolute_difference_in_changes_between_members_as_percent_of_their_mean_size": null}, "RPBE against r²SCAN": {"on_each_member's_sign": {"agree": 4, "disagree": 0}, "on_each_pair's_order": {"agree": 0, "disagree": 0, "too_close_to_tell": 6}, "mean_difference": -0.64, "mean_absolute_difference_as_percent_of_the_mean_size": 12.3, "mean_absolute_difference_in_changes_between_members_as_percent_of_their_mean_size": null}}}]}